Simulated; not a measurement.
{"formula": "MgPuCl6", "space_group": "C2/m", "property": "magnetic ordering temperature, exchange couplings and magnons", "method": {"name": "r²SCAN+rVV10 fit to collinear orders' energies, with a classical Monte Carlo", "program": "The DFT code and UppASD 6.0.2", "known_error": "Our tests had too few crystals with such spins to give its error."}, "notes": ["These values belong to the calculated collinear order, which may well not be the real one, and another order would have others.", "The couplings are from the energies of collinear orders, with the relaxed crystal held. 16 runs were made, in cells of up to 32 atoms. The k-meshes have 16 to 36 points.", "The Curie–Weiss temperature is much rougher than an ordering temperature, and can have the wrong sign where couplings compete.", "With the same couplings, quantum spins S would have mean-field and Curie–Weiss temperatures (S + 1)/S times as large as these classical ones.", "The remaining notes are on the crystal's structure and ground state.", "A partly filled 5f shell has several states in r²SCAN, and a calculation can end in one that is up to 0.1 eV per atom above the lowest, with another gap and another ranking of the magnetic orders.", "r²SCAN puts the filled 5f levels of plutonium too high and the empty ones too low, so the real gap may be much wider than r²SCAN's, as it was by 1.5 to 2 eV in our tests of three dioxides.", "r²SCAN+rVV10 can choose the wrong magnetic order, or give one to a crystal that really has none."], "caution": "Some of these results are doubtful; see the notes after them.", "values": {"curie_temperature_K": null}, "structure": {"cell": {"a": 6.373, "b": 10.828, "c": 6.351, "beta": 107.08}, "sites": [["Mg", "2a", 0, 0, 0], ["Pu", "2d", 0, 0.5, 0.5], ["Cl", "4i", 0.2494, 0, 0.7546], ["Cl", "8j", 0.2365, 0.1578, 0.2403]], "relaxed_in": "r²SCAN+rVV10", "starting_structure": "a calculated one from the Alexandria database"}, "ground_state": {"method": "r²SCAN+rVV10", "program": "dft", "energy_above_hull_meV_per_atom": 45, "magnetic_order": "ferromagnetic", "kind_of_order_is_decided_in_this_method": false}, "notes_on_the_results": {"notes": ["Because of the f moments of Pu, none of the figures below is given as a value.", "They are fitted to E = −Σ J e·e over pairs of unit vectors, so a positive J favours parallel spins. There are 5 couplings, out to 8.2 Å, which take in those of longer bonds. The fit misses the energies by 0.01 meV per spin, where those energies span 0.63 meV per spin. The spins are Pu 4.0 μB, by the orders' net moments. Spin–orbit coupling is left out, and the functional describes the f moments of Pu badly, so what follows may be far from the truth.", "The chief couplings in meV, each with the first atom's number of such neighbours: Pu–Pu +0.05 (4 at 6.28 Å), +0.10 (2 at 6.35 Å), +0.14 (2 at 6.37 Å), +0.03 (2 at 7.56 Å), +0.03 (4 at 8.24 Å).", "All of one atom's couplings add up to: Pu +0.85 meV.", "In the model this order is stable against every small turn, so no spiral, canting or other order lies lower.", "In a classical Monte Carlo (UppASD) it orders at 2.6 K, against 3.3 K in mean field. The Curie–Weiss temperature is +3.3 K for these classical spins.", "Magnons, by UppASD's linear spin-wave theory without anisotropy: their band is 0.65 meV wide, and the stiffness D of ħω = Dq² is 3.1 meV Å², the geometric mean of three principal values that run from 2.3 to 3.9. That is an exchange stiffness A of 0.02 pJ/m.", "The remaining notes are on the crystal's structure and ground state.", "The ground state's moments on plutonium are the spins alone, without the orbital moments that spin–orbit coupling brings. The real moments on plutonium, and their order, may be quite different, or they may vanish.", "The magnetic order is undecided, since the lowest states are too close to rank with confidence.", "The gap depends on the order: in r²SCAN+rVV10 and on the same k-points, another state, with opposed spins and no net moment, has a gap that is 0.10 eV wider."]}, "run_times": {"this_property": ["r²SCAN+rVV10 single point, 16 runs (spin-polarised): from 14 s (16 atoms, 32 k-points) to 2.4 min (32 atoms, 16 k-points) on 16 vCPUs, summing to 15 min.", "UppASD, classical Heisenberg Monte Carlo temperature scan with the model's ground state and spin waves (1 spin and 7 couplings per cell, supercells of some thousands of spins): 28 s on 16 vCPUs (AMD EPYC).", "Together these used 4.2 vCPU-hours."]}}